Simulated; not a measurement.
{"formula": "La3AgN", "space_group": "Cmcm", "property": "optical response and colour of a metal", "method": {"name": "r²SCAN+rVV10", "program": "dft", "known_error": "In our tests on 21 metals, its reflectance near 633 nm missed the measured one by 4 percentage points in the median, but by 19 to 28 in copper, TiN and AuAl₂, and in an earlier test by 38 in VN."}, "notes": ["The spectrum is that of independent particles, without local fields or spin–orbit coupling. The free electrons' damping isn't calculated, but taken as 0.1 eV. The transitions between bands are smeared by 0.1 eV, and their lifetimes, which would smooth peaks and dips, are left out.", "A reflectance is a flat surface's at normal incidence, and the colour is that of its mirror reflection in daylight. They and ε are means over polarisations. The film is free-standing and has that mean ε, and the sunlight is AM1.5G. The sphere is far smaller than the wavelength, and a value for a range is a mean over photon energy.", "r²SCAN+rVV10 puts the filled d bands of Ag too high, so any transitions from them begin too low, in a true metal by some tenths of an eV. r²SCAN+rVV10 misplaces the f levels of La, so the transitions from or to them are unreliable.", "The lowest plasmon is taken as the first energy at which ε₁ rises through zero with an ε₂ under 2, or under 5 if that zero is sharp. The strongest peak of energy loss can lie far higher. Over 8 eV ε₁ often grazes zero, so the plasmon can be many eV wide, and another zero could have counted. Its energy hasn't been tested against measurement."], "caution": "The crystal's structure or ground state is in some doubt; see the notes after the results.", "structure": {"cell": {"a": 3.727, "b": 13.644, "c": 10.145}, "sites": [["La", "4c", 0, 0.0562, 0.25], ["La", "8f", 0, 0.3799, 0.0563], ["Ag", "4c", 0, 0.7481, 0.25], ["N", "4a", 0, 0, 0]], "relaxed_in": "r²SCAN+rVV10", "starting_structure": "a calculated one from the Alexandria database"}, "values": {"unscreened_plasma_energy_of_free_electrons_eV": 2.75, "least_unscreened_plasma_energy_over_polarisations_eV": 2.28, "polarisation_of_plasmon_and_onset": "along c", "lowest_plasmon_eV": 11.25, "interband_onset_eV": null, "reflectance_percent": {"450 nm": 39, "550 nm": 52, "633 nm": 58, "650 nm": 59}, "permittivity_at_633_nm": {"ε1": -5.9, "ε2": 11}, "interband_ε2": {"0.5 eV": 70, "0.75 eV": 52, "1 eV": 34, "1.25 eV": 22, "1.5 eV": 20, "2 eV": 11, "3 eV": 6.6, "5 eV": 6.0}, "plasmonic_quality_−ε1/ε2_at_633_nm": 0.52, "colour_CIELAB": {"L*": 77, "a*": -1, "b*": 12, "C*": 12}, "sunlight_absorbed_by_an_opaque_piece_percent": 42, "daylight_through_a_10_nm_film_percent": 40, "width_of_hyperbolic_range_eV": 0.0, "absorption_of_a_small_sphere_in_water_um2_per_um3": {"400 to 700 nm": 29, "700 to 1350 nm": 6.2}, "mean_interband_ε2_from_800_to_2500_nm": 37}, "ground_state": {"method": "r²SCAN+rVV10", "program": "dft", "energy_above_hull_meV_per_atom": 34, "magnetic_order": "none"}, "notes_on_the_results": {"notes": ["The free electrons' plasma energy is 2.75 eV (3.0 along a, 2.3 along b and 3.0 along c). The plasmon is given for light polarised along c, where the crystal conducts best. That polarisation's ε₁ first rises through zero at 3.24 eV, but with an ε₂ of 6.2 that is too damped to count as a plasmon. The lowest zero that is sharp, or has little loss, is the plasmon at 11.25 eV.", "For light polarised along c, the ε₂ of the transitions between bands is already over 1 at 0.3 eV, the lowest energy that is looked at, so no onset is given. A clear window, in which it stays under 1 just above the plasmon, is looked for only where the plasmon lies under 5 eV.", "The absorption of a small sphere of it in water has no strong, clear peak between 0.5 and 5 eV, but rises to 62 μm² per μm³ by 5 eV. The sphere's plasmon needs ε₁ near −3.5 and a small ε₂.", "From 3.57 eV to 4.54 eV, ε₁ is negative for one polarisation and positive for another, and that is the widest of several such stretches. But to count as hyperbolic it has to be larger in size than ε₂ in both, and no such range is 0.05 eV wide. Within that stretch it comes nearest at 3.97 eV, where ε is −1.3 + 6.3i along a, 1.2 + 5.9i along b and −0.79 + 6.3i along c.", "The remaining notes are on the crystal's structure and ground state.", "The crystal lies 34 meV per atom above another structure of this formula, one built by analogy with a form of La₃ZnN, in space group Pnma."]}, "run_times": {"this_property": ["r²SCAN+rVV10 single point with independent-particle optics (10 atoms, 288 k-points, 144 empty bands): 30 min on 16 vCPUs (AMD EPYC)."]}}